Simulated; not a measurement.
{"formula": "Co9Se8", "space_group": "Fm-3m", "property": "electron–phonon coupling and superconductivity", "method": {"name": "An attempt at harmonic phonons and their coupling to the electrons by linear response in r²SCAN, without spin–orbit coupling, and then at the isotropic Eliashberg equations, with an assumed μ* of 0.13, the conventional value (arXiv:cond-mat/9604124), which we take at the phonons' root mean square energy", "program": "dft", "known_error": "In our tests on 39 superconductors it gave 0.3 to 5.5 times the measured transition temperature, and typically 1.3 times, on 20 its λ was typically 1.5 times the value inferred from experiment, and a few metals that hardly superconduct, or don't, got transitions of up to 12 K."}, "notes": ["The remaining notes are on the crystal's structure and ground state.", "r²SCAN can give a metal moments that are too large, or that the real one lacks, and can choose the wrong order.", "r²SCAN puts the magnetic metals Cr, Fe and Co too low in energy beside many of their compounds, so this crystal's energy above the hull may be too high."], "caution": "Some of these results are doubtful; see the notes after them.", "values": {"electron_phonon_coupling_lambda": null, "superconducting_temperature_K": null}, "structure": {"cell": {"a": 10.42}, "sites": [["Co", "4a", 0, 0, 0], ["Co", "32f", 0.378, 0.378, 0.378], ["Se", "8c", 0.25, 0.25, 0.25], ["Se", "24e", 0.2358, 0, 0]], "relaxed_in": "r²SCAN", "starting_structure": "a calculated one from the Materials Project"}, "ground_state": {"method": "r²SCAN", "program": "dft", "energy_above_hull_meV_per_atom": 88, "magnetic_order": "ferrimagnetic", "kind_of_order_is_decided_in_this_method": false}, "notes_on_the_results": {"notes": ["No value is given. The ground state has moments, which a run in PBEsol didn't keep, and this calculation is of the crystal without them.", "The run's numbers follow all the same. They may be far off.", "The DFT code relaxed the crystal again in r²SCAN, where its volume is 5.3% smaller. Linear response gave its harmonic phonons and their coupling to the electrons, on a mesh that stands for a supercell 14 Å wide. The electrons' smearing of 0.4 eV, with which the phonons were calculated, can hide a weak charge-density wave. For the sums over the Fermi surface, the phonons and their coupling were interpolated onto a much denser mesh.", "Coupling: λ = 0.13, with 0.41 states per eV per atom at r²SCAN's Fermi level. The density of states is averaged over much less than 0.1 eV, and a mean over that range differs from it. The phonons that couple have a logarithmic mean of 20.2 meV and a root mean square of 24.5 meV, so λ⟨ω²⟩ = 77 meV². That product goes inversely as the mass of the atoms that move, so it weighs light atoms most, and compares the strength of scattering only between crystals of like masses. The highest phonon is 42.4 meV.", "Phonons under 19.5 meV give half of λ. By wavevector, the 46% of the zone that couples most strongly gives half. The three lowest of the 51 branches give 10%. By the atoms that move, Co gives 0.06 and Se gives 0.07.", "Transition: the isotropic Eliashberg equations give none down to 0.1 K with an assumed repulsion of μ* = 0.13, or even 0.10.", "The coupling makes the electrons 1 + λ = 1.13 times as heavy, and with that their heat capacity over the temperature is γ = 18.46 mJ/(mol K²) per formula unit. The bands alone give a plasma energy of E = 2.0 eV and a Fermi speed of v = 0.24 × 10⁶ m/s, in the mean over directions. With no isotropic transition, no gap, penetration depth or coherence length is given.", "With an eighth of the points on the mesh for the Fermi surface, λ comes out within 1%. The full mesh's density of states is within 3% of the converged one. The phonons' own mesh wasn't refined.", "The remaining notes are on the crystal's structure and ground state.", "The magnetic order is undecided, since the lowest states are too close to rank with confidence.", "In its magnetic order, a distortion strains the crystal by up to 0.5% and shifts atoms by up to 0.02 Å, which is averaged out in the structure that is given."]}, "run_times": {"this_property": ["r²SCAN single point, 2 runs (17 atoms): 9 s (3×3×3 k-mesh) and 21 s (7×7×7 k-mesh) on 4 vCPUs (Intel Xeon).", "r²SCAN relaxation (17 atoms, 5×5×5 k-mesh, 5 steps): 11 s on 16 vCPUs (Intel Xeon).", "r²SCAN DFPT electron–phonon coupling with its ground state, Boltzmann resistivity and Eliashberg equations (17 atoms, 4×4×4 k-mesh, 2×2×2 q-mesh, 12×12×12 fine k- and q-mesh): 9.7 min on 60 vCPUs (Intel Xeon).", "Together these used 9.8 vCPU-hours."]}}